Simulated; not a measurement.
{"material": "LaAl₀.₅In₀.₅O₃/Ba₀.₅Pb₀.₅GeO₃ on SrTiO₃(001)", "family": "junctions of perovskite oxides", "design": {"substrate": "SrTiO3", "face": "001", "first": "LaAl0.5In0.5O3", "second": "Ba0.5Pb0.5GeO3"}, "method": "PAW at 520 eV. Each layer is relaxed in r²SCAN as a strained bulk crystal. Its band edges are those of a dielectric-dependent hybrid, which is PBE0 with its share of exact exchange set once to the inverse of the layer's electronic permittivity in r²SCAN. r²SCAN adds the shifts from a finer k-mesh and from spin–orbit coupling. The potentials at the atoms of an r²SCAN superlattice line up the two layers, whose middles are held while the interfaces relax, and the barriers are the mean of its two interfaces'.", "check_against_measurements": {"summary": "The barrier for holes was compared with five measured junctions (Schafranek et al., 2011; Treske et al., 2015; Baniecki et al., 2017; Kim et al., 2019; Hoffmann et al., 2026), which are too few for a verdict. Two of the five are photoemission values that their authors think 0.3 and 0.4 eV too small, and two more junctions were left out since laboratories disagree. Its mean error was 0.58 eV in a value, more than the measured values' mean size of 0.34 eV, and 0.43 eV in a change between two junctions, which beats predicting no change (0.73 eV) only through one of the five. Two barriers calculated as 1.1 eV were measured as 0.16 and 0.30 eV, and one calculated as −0.54 eV as 0.15 eV. HSE06, which hadn't been chosen beforehand, did better on the same five, with 0.37 eV in a value and 0.16 eV in a change. The barrier for electrons did worse than predicting no change, with a mean error of 1.2 eV on six junctions, whose values were derived from valence offsets and gaps, or from tunnelling fits that their authors call underestimates (Kim et al., 2017 and 2019; Cho et al., 2021). Alloys and the gaps are unchecked.", "properties": {"barrier for holes": {"bar": "missed, with too few cases, an error in a change of 0.43 eV, against a bar of 0.35 and 0.73 for predicting no change, and an error in a value of 0.58 eV, against a bar of 0.17", "least_change_taken_as_resolved": "0.75 eV"}}, "failed": {"barrier for electrons": "an error in a change of 0.83 eV, against a bar of 0.13 and 0.27 for predicting no change"}}, "no_result": "A layer has next to no gap in r²SCAN, so it has no permittivity to set the hybrid by.", "run_times": ["r²SCAN relaxation of a strained layer in the DFT code, 4 runs (20 atoms): 26 to 47 s each on 16 vCPUs (AMD EPYC, Intel Xeon).", "r²SCAN bands and permittivity of a strained layer in the DFT code (20 atoms): 56 s on 16 vCPUs (AMD EPYC).", "r²SCAN bands and permittivity of a strained layer in the DFT code, with no result: 8 s on 16 vCPUs (AMD EPYC).", "r²SCAN relaxation of the superlattice (120 atoms): 230 s on 16 vCPUs (AMD EPYC)."]}